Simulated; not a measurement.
{"formula": "KY2MnO5", "space_group": "Immm", "property": "band gap", "method": {"name": "HSE06, without phonons or spin–orbit coupling", "program": "dft", "known_error": "In our tests on 44 magnetic insulators of 3d metals, HSE06 missed the measured gap, mostly an edge of absorption, by 0.7 eV on average, and was usually too wide."}, "notes": ["Whether the gap is direct is judged in the zone of the magnetic cell, which is twice as large as the crystal's primitive cell and folds its bands.", "The remaining notes are on the crystal's structure and ground state.", "r²SCAN+U can choose the wrong magnetic order, or give one to a crystal that really has none."], "structure": {"cell": {"a": 3.678, "b": 5.832, "c": 11.294}, "sites": [["K", "2a", 0, 0, 0], ["Y", "4j", 0.5, 0, 0.2871], ["Mn", "2c", 0.5, 0.5, 0], ["O", "2d", 0.5, 0, 0.5], ["O", "8l", 0, 0.2276, 0.351]], "relaxed_in": "r²SCAN+U (U = 1.7 eV on Mn)", "starting_structure": "a calculated one, made by putting other elements into a structure from the Materials Project or the Crystallography Open Database and relaxing it with the learned potential PET-OMat"}, "values": {"band_gap_eV": 2.27, "gap_type": "indirect", "least_direct_gap_eV": 2.5, "sizes_of_the_largest_moments_within_atomic_spheres_μB": {"Mn": 3.19}}, "ground_state": {"method": "r²SCAN+U", "program": "dft", "energy_above_hull_meV_per_atom": 32, "band_gap_eV": 0.87, "magnetic_order": "antiferromagnetic"}, "run_times": {"this_property": ["HSE06 single point with band energies (18 atoms, 36 k-points, bands at 3 k-points, spin-polarised): 45 s on 16 vCPUs (Intel Xeon)."]}}